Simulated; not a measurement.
{"formula": "BaIn2Te4", "space_group": "P4/nbm", "property": "electric field gradients and quadrupole couplings", "method": {"name": "r²SCAN+rVV10", "program": "dft", "known_error": "In our tests on 74 crystals, 83 quadrupole couplings of various elements lay typically 10% from the measured ones, and within 25% four times in five, though small ones can be far off."}, "notes": ["The gradients are for atoms at rest. Vzz is the tensor's principal value of largest size. A coupling is the size of eQVzz/h, for the isotope's tabulated quadrupole moment Q (Stone, IAEA, INDC(NDS)-0833, 2021). A site's number counts its element's sites in the structure's order.", "Spin–orbit coupling is left out, which can move the gradients at and beside In and Te. In our tests it moved some heavy elements' by next to nothing, and Bi's in Bi₂Se₃ by over half.", "The remaining notes are on the crystal's structure and ground state.", "The gap in r²SCAN+rVV10 is typically 20 to 30% too narrow, by our tests.", "With spin–orbit coupling a gap in r²SCAN+rVV10 is usually too narrow, so it needn't be nearer the real one than the gap without."], "values": {"sites": {"Ba": {"Vzz_1e21_V_per_m2": 2.48, "asymmetry": 0.0, "isotope": "137Ba", "quadrupole_coupling_size_MHz": 14.2, "highest_NQR_line_MHz": 7.08}, "In1": {"Vzz_1e21_V_per_m2": -0.93, "asymmetry": 0.0, "Vzz_axis": "along c", "isotope": "115In", "quadrupole_coupling_size_MHz": 17.4, "highest_NQR_line_MHz": 2.9}, "In2": {"Vzz_1e21_V_per_m2": -1.82, "asymmetry": 0.0, "Vzz_axis": "along c", "isotope": "115In", "quadrupole_coupling_size_MHz": 33.9, "highest_NQR_line_MHz": 5.65}, "Te": {"Vzz_1e21_V_per_m2": -36.6, "asymmetry": 0.23}}}, "structure": {"origin_choice": 2, "cell": {"a": 8.568, "c": 7.141}, "sites": [["Ba", "2a", 0.25, 0.25, 0], ["In", "2c", 0.75, 0.25, 0], ["In", "2d", 0.75, 0.25, 0.5], ["Te", "8m", 0.0703, 0.9297, 0.25]], "relaxed_in": "r²SCAN+rVV10", "starting_structure": "a guess, made by putting other elements into another crystal's structure, and relaxing or resizing it with learned potentials"}, "ground_state": {"method": "r²SCAN+rVV10", "program": "dft", "energy_above_hull_meV_per_atom": 0, "magnetic_order": "none"}, "notes_on_the_results": {"notes": ["By Löwdin's projections, In1's p orbital along the axis of Vzz holds 0.56 electrons, and the two across it 0.61 each on average; In2's p orbital along the axis of Vzz holds 0.55 electrons, and the two across it 0.57 each on average. These counts move charge from anions to cations, so they compare only between sites with like neighbours, and to about 0.03 electron. In our tests an imbalance of under 0.2 electron followed the gradient poorly."]}, "run_times": {"this_property": ["r²SCAN+rVV10 single point with electric field gradients (14 atoms, 72 k-points): 27 s on 4 vCPUs (AMD EPYC).", "r²SCAN+rVV10 single point (14 atoms, 72 k-points): 34 s on 4 vCPUs (AMD EPYC).", "Together these used 4.1 vCPU-minutes."]}}